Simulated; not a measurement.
{"formula": "Ba3WO6", "space_group": "P2_1/c", "property": "band gap under pressure", "method": {"name": "r²SCAN, from cells of slightly less and more volume with the shape and atoms relaxed, at 0 K", "program": "dft", "known_error": "In our tests of r²SCAN on nine mostly stiff crystals without moments, the gap's dE/d ln V was on average 1.0 eV from the measured one and its dE/dP 7 meV per GPa, though a soft crystal's error per GPa can be many times that."}, "notes": ["The slopes leave out spin–orbit coupling, which can change them.", "The remaining notes are on the crystal's structure and ground state.", "In a wide-gap oxide of Ti, V, Nb, Ta, Mo or W, the gap in r²SCAN is typically 0 to 15% below the measured edge of absorption, by our tests."], "values": {"gap_slope_with_pressure_meV_per_GPa": 15.6, "gap_slope_with_log_volume_eV": -1.62, "least_direct_gap_slope_with_log_volume_eV": -1.84, "hydrostatic_bulk_modulus_GPa": 104}, "structure": {"cell": {"a": 6.153, "b": 6.293, "c": 10.643, "beta": 124.6}, "sites": [["Ba", "2a", 0, 0, 0], ["Ba", "4e", 0.2588, 0.0385, 0.7479], ["W", "2d", 0.5, 0, 0.5], ["O", "4e", 0.2006, 0.0383, 0.2911], ["O", "4e", 0.2904, 0.6759, 0.0413], ["O", "4e", 0.3897, 0.2515, 0.0584]], "relaxed_in": "r²SCAN", "starting_structure": "a calculated one from the Alexandria database"}, "ground_state": {"method": "r²SCAN", "program": "dft", "energy_above_hull_meV_per_atom": 27, "band_gap_eV": 3.28, "band_gap_with_spin_orbit_eV": 3.25, "magnetic_order": "none"}, "notes_on_the_results": {"notes": ["With 2% less and more volume (steps of 0.02 in ln V), and the shape and atoms relaxed, the pressure changes by +2.18 and −1.98 GPa, which is a bulk modulus of 104 GPa. Each 1% of volume changes a by 0.24%, b by 0.39% and c by 0.32%, and the angles too.", "The r²SCAN gap changes by +32 meV when squeezed and by −33 meV when stretched, so dE/d ln V is −1.62 eV and dE/dP is 15.6 meV per GPa.", "The least direct gap changes by +36 meV when squeezed and by −37 meV when stretched, so its dE/d ln V is −1.84 eV and its dE/dP is 17.6 meV per GPa.", "The remaining notes are on the crystal's structure and ground state.", "The crystal lies 27 meV per atom above another structure of this formula, one built by analogy with a form of Sr₃WO₆, in space group P1."]}, "run_times": {"this_property": ["r²SCAN relaxation in a fixed cell, 9 runs (20 atoms, 120 k-points): from 16 s (3 steps) to 28 s (5 steps) on 16 vCPUs, summing to 3.1 min.", "r²SCAN single point with band energies, 3 runs (20 atoms, 36 k-points, bands at 50 k-points): 10 to 11 s each on 16 vCPUs (AMD EPYC), summing to 32 s.", "Together these used 58 vCPU-minutes."]}}